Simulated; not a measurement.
{"subject": "Diffusion of one W adatom on bare rutile TiO₂(110)", "series": ["Adatoms on bare rutile TiO₂(110), in which the adatom changes", "W adatoms on bare faces of compounds and semiconductors, in which the substrate changes"], "substrate": "The cell has Ti₃₆H₁₂O₇₈ and one adatom, in 10.97 × 10.97 Å at 72°, and is 25.6 Å high. The slab was cut from the bulk crystal, with 3 trilayers, of which the lowest is held. Its back has split water, which stands in for the crystal below. Its lattice constants are r²SCAN+rVV10's. Binding on this face swings with the number of layers. On the bare slab, split water is bound about 0.1 eV (8%) more strongly than the mean for six and seven layers, and NH₃ within 2% of it. The slab's highest filled level lies in its lower half, about 0.3 eV inside the upper half's gap. The clean slab was relaxed in each semilocal method, also from one random shake, which found nothing lower by over 0.02 eV.", "method": {"r²SCAN+rVV10": "Plane-wave PAW in the DFT code, with a cutoff of 570 eV (the middle of a smooth one), 2 × 2 k-points centred on Γ, Gaussian smearing of 0.01 eV extrapolated to zero, and a dipole correction. Spin is collinear, with a free moment. Each site and saddle is converged to 0.03 eV/Å on DFT's own forces, and each saddle's DFT curvature along its path is negative or nearly zero, unless a doubt says otherwise. Forces had an SCF tolerance of 1e-6 eV an atom, which is looser than the default. Each energy had the default, and the program's search for lower electronic states.", "rev-vdW-DF2": "Converged in the same way in the same cell, with a cutoff of 510 eV. Its points began at r²SCAN+rVV10's, and it had no search of its own for other sites or paths.", "PBEsol": "Converged in the same way in the same cell, with a cutoff of 510 eV. Its points began at r²SCAN+rVV10's, and it had no search of its own for other sites or paths.", "HSE06+D3(BJ)": "Single points on r²SCAN+rVV10's structures, at 510 eV, with the search for lower electronic states. D3 has its published weights, under which its coefficients can jump along a path, so the barriers are HSE06's without it. Only each route's highest saddle was repeated.", "search": "The learned potential PET-MAD-S v1.6.0, corrected to this case's 278 r²SCAN+rVV10 points, proposed the structures. From 16 unlike places it found 17 sites and traced 36 paths between sites. Exchange with the surface's atoms isn't covered. Every energy here is DFT's, but which sites a saddle joins, and the stability of each point in other directions, rest on that corrected potential. Routes that stop at a minimum beneath the surface weren't sought.", "left_out": "The energies have no zero-point or thermal part, and no spin–orbit coupling. The cell is neutral, and the surface has no defects but those named."}, "known_errors": ["Against 87 measured barriers on flat faces, mostly of metals, r²SCAN+rVV10's median error is 26% (0.08 eV), more often too high than too low, which misses our mark of 20%. Between cases that share an adatom or a substrate and differ by over 0.1 eV, it has the right order in 169 of 186 pairs, with a mean error of 47% of the mean difference. The measurements have errors too, and those of different laboratories sometimes differ severalfold. Only 9 of them aren't on metals (Ge(001), Si(001), TiO2(110), graphene), and there the median error is 31% (0.09 eV), or 26% in PBEsol.", "Against 26 measured adsorption energies of metal atoms, nearly all on metals, r²SCAN+rVV10's median error is 26% (0.53 eV; always guessing the measured median gives 15%), and it binds too strongly in 21. That misses our mark of 10%.", "A harder search from other starts, begun on another potential, was made for 19 random cases of this sort (4 slower ones, on the less symmetric faces above all, had not ended, and may do worse). It changed 1 of 18 barriers by over 0.03 eV (+0.12 eV), and 3 more had a value in only one of the searches. Rearranged structures are only met by chance, and it met one over 0.1 eV below the usual search's lowest in 4 of those cases. In one its lowest site was 0.1 eV (3%) lower.", "Thicker or wider slabs of this sort weren't tried with an adatom."], "meanings": "An adsorption energy is from the clean slab and the free atom, and is negative where the atom binds. A barrier for hopping is the highest saddle on the lowest route that was found from the adatom's lowest site to a copy of it, less that site's energy. A structure counts as rearranged, and not as a site, if an atom of the slab has left its place, or if the adatom lies over 2 Å below where it would touch the slab from above (by covalent radii).", "doubts": ["Some of these results are doubtful; see the notes after them."], "energies_eV": {"adsorption energy": {"r²SCAN+rVV10": -4.277, "HSE06+D3(BJ)": -3.714}, "adsorption energy in the rearranged structure": {"r²SCAN+rVV10": -5.929}}, "not_found": ["rev-vdW-DF2 lacks a value where a point relaxed away to another place.", "PBEsol lacks a value where a point relaxed away to another place.", "The barrier for hopping in the easiest direction isn't given in r²SCAN+rVV10 and HSE06, as r²SCAN+rVV10's lowest route runs below the site from which it starts, by 0.32 eV on the corrected potential, so the atom may be trapped on the way. That route's top lies 0.80 and 0.43 eV above the site.", "The barrier for hopping in any other direction isn't given in r²SCAN+rVV10 and HSE06, as r²SCAN+rVV10's lowest route runs below the site from which it starts, by 0.31 eV on the corrected potential, so the atom may be trapped on the way. That route's top lies 2.08 and 1.31 eV above the site."], "agreement_between_methods": ["The adsorption energy spans 0.563 eV among these 2 methods, or 14% of their mean size.", "They agree on the sign of each energy that more than one of them gives."], "sites_and_saddles_in_r²SCAN+rVV10": {"lowest site": {"nearest_neighbours_A": "1 O at 1.79, 1 O at 1.80, 1 O at 1.93, 1 Ti at 2.54", "height_over_the_clean_slab's_outermost_atom_A": 0.43, "most_displaced_atom_of_the_slab": "Ti, by 0.93 Å, with its neighbours 2 O at 1.80, 1 O at 1.92, 1 O at 2.18, 1 W at 2.54 Å", "adatom's_Bader_charge_e": 1.82, "adatom's_Hirshfeld_moment_muB": -0.83, "cell's_moment_muB": 0.5, "atoms_around_the_adatom_A": "W 0.00 0.00 0.00; O -1.73 -0.46 0.04; O 0.97 1.51 0.03; O 0.71 -0.96 -1.53; Ti -0.47 0.65 -2.41; O -1.52 2.07 -1.65; Ti 2.13 2.38 -1.46; O 1.00 1.48 -3.02; O -1.72 -0.51 -3.02; Ti -2.91 -1.32 -1.47; O -1.57 -2.81 -1.44; O 3.18 0.64 -1.46; Ti 0.30 -3.05 -1.85; Ti 2.83 -1.23 -1.86; O 2.22 -3.01 -1.47"}, "saddle of the hop in the easiest direction, whose barrier isn't given": {"energy_over_the_lowest_site_eV": 0.795, "nearest_neighbours_A": "1 O at 1.70, 1 O at 2.00, 1 O at 2.02, 1 Ti at 2.61, 1 O at 2.63, 1 Ti at 2.70", "height_over_the_clean_slab's_outermost_atom_A": 0.32, "most_displaced_atom_of_the_slab": "O, by 1.74 Å, with its neighbours 1 W at 1.70 Å", "adatom's_Bader_charge_e": 1.54, "adatom's_Hirshfeld_moment_muB": 0.0, "cell's_moment_muB": 1.5, "adatom's_rough_share_of_the_motion_along_the_path": 0.34, "atoms_around_the_adatom_A": "W 0.00 0.00 0.00; O -0.68 0.66 1.41; O 1.53 -0.18 -1.28; O -0.65 -1.64 -0.99; Ti 0.14 1.83 -1.86; O 1.35 2.22 -0.39; Ti -2.24 -0.17 -1.50; Ti 1.14 -2.14 -1.78; O -0.95 0.66 -2.89; O -3.30 -1.03 -0.33; O -1.00 3.20 -1.41; O -3.28 1.45 -1.41; Ti 3.44 -0.22 -1.76; O 2.98 -2.09 -1.47; O 1.58 2.42 -2.91; O 0.97 -1.91 -3.53; O 0.51 -3.85 -1.44"}, "saddle of the hop in another direction, whose barrier isn't given": {"energy_over_the_lowest_site_eV": 2.081, "nearest_neighbours_A": "1 O at 2.00, 1 O at 2.01, 2 Ti at 2.52", "height_over_the_clean_slab's_outermost_atom_A": 0.53, "most_displaced_atom_of_the_slab": "Ti, by 0.18 Å", "adatom's_Bader_charge_e": 0.79, "adatom's_Hirshfeld_moment_muB": 1.81, "cell's_moment_muB": 2.0, "highest_filled_and_lowest_empty_level_at_the_sampled_k_points_from_the_vacuum_eV": {"r²SCAN+rVV10": [-5.35, -4.4], "HSE06+D3(BJ)": [-5.7, -3.92]}, "adatom's_rough_share_of_the_motion_along_the_path": 0.5, "atoms_around_the_adatom_A": "W 0.00 0.00 0.00; O -0.72 0.98 -1.59; O 0.73 -1.00 -1.58; Ti 1.34 0.96 -1.91; Ti -1.32 -0.98 -1.91; O -0.69 3.43 -0.52; O -3.07 1.70 -0.52; O 0.70 -3.46 -0.52; O 3.09 -1.72 -0.52; Ti -1.93 2.63 -1.61; Ti 1.94 -2.65 -1.61; O 1.74 2.79 -1.65; O -3.18 -0.82 -1.65; O 3.20 0.80 -1.65; O -1.73 -2.81 -1.65; O -1.17 -0.87 -3.79; O 1.19 0.86 -3.79"}, "other site 1": {"energy_over_the_lowest_site_eV": 0.15, "nearest_neighbours_A": "1 O at 1.77, 1 O at 1.99, 1 O at 2.00, 1 Ti at 2.51, 1 Ti at 2.82", "height_over_the_clean_slab's_outermost_atom_A": 0.34, "most_displaced_atom_of_the_slab": "O, by 0.80 Å", "adatom's_Bader_charge_e": 1.33, "adatom's_Hirshfeld_moment_muB": 0.92, "cell's_moment_muB": 0.99, "atoms_around_the_adatom_A": "W 0.00 0.00 0.00; O -1.74 -0.12 0.31; O 0.89 1.74 -0.39; O 1.03 -0.36 -1.68; Ti -0.30 1.29 -2.13; Ti 0.39 -2.31 -1.57; Ti -2.75 -0.76 -1.36; O -1.57 -2.37 -1.49; O -1.52 0.14 -2.88; O -1.44 2.67 -1.52; Ti 2.96 -0.72 -1.83; O 2.36 -2.48 -1.36; Ti 2.16 2.77 -1.38; O 1.12 2.12 -2.98; O 3.36 1.17 -1.44; O -3.79 0.97 -1.41"}, "rearranged structure": {"energy_over_the_lowest_site_eV": -1.651, "place": "beneath the surface", "nearest_neighbours_A": "1 O at 1.79, 1 O at 1.80, 1 O at 1.95, 1 O at 2.10, 2 O at 2.16, 1 Ti at 2.50", "height_over_the_clean_slab's_outermost_atom_A": -0.85, "most_displaced_atom_of_the_slab": "Ti, by 2.36 Å, with its neighbours 1 O at 1.95, 1 O at 1.99, 1 O at 2.00, 1 O at 2.02, 1 O at 2.06, 1 O at 2.09, 1 W at 2.50, 1 Ti at 2.66, 1 Ti at 2.78, 1 Ti at 2.81, 1 Ti at 2.89, 1 Ti at 2.93 Å", "adatom's_Bader_charge_e": 2.74, "adatom's_Hirshfeld_moment_muB": -0.01, "cell's_moment_muB": 3.0, "atoms_around_the_adatom_A": "W 0.00 0.00 0.00; O -1.19 -0.92 0.96; O 1.23 0.90 0.95; O -1.12 1.58 -0.22; O 1.28 -1.66 0.05; O 1.18 0.65 -1.68; O -1.01 -0.92 -1.68; Ti 0.93 -1.32 -1.91; Ti 2.55 1.76 -0.23; Ti -2.46 -1.90 -0.23; O -3.47 -0.20 -0.26; O 1.23 3.29 -0.32; Ti -0.69 3.47 -0.59; Ti -3.12 1.68 -0.58; O 3.61 0.05 -0.19; O -1.13 -3.43 -0.18; Ti 3.27 -1.82 -0.45; Ti 0.80 -3.66 -0.41; O -0.76 1.05 -3.65; Ti -1.26 -0.83 -3.73; Ti 1.18 0.96 -3.73; O 0.76 -1.03 -3.83; O 2.94 -1.71 -2.31; O 0.75 -3.33 -2.31"}}, "clean_surface": {"band_edges_on_a_Γ_centred_2x2_mesh_from_the_vacuum_eV": {"r²SCAN+rVV10": [-7.53, -5.3], "HSE06+D3(BJ)": [-8.27, -4.88]}, "the_same_at_the_k_points_of_the_adatom's_runs,_which_can_miss_the_edges": {"r²SCAN+rVV10": [-7.53, -5.3], "HSE06+D3(BJ)": [-8.27, -4.88]}}, "free_atom": {"moment_muB": {"r²SCAN+rVV10": 6.0, "rev-vdW-DF2": 6.0, "PBEsol": 6.0, "HSE06+D3(BJ)": 6.0}, "note": "Each is that method's lowest state, while the real atom has 4 unpaired electrons (by ASE's table)."}, "notes_on_the_results": {"doubts": ["The search in r²SCAN+rVV10 ended with a site or path that DFT hadn't converged and that might change a barrier.", "The search met a structure in which the atom has gone beneath the surface, or displaced or reacted with its atoms, and which is 1.65 eV lower in r²SCAN+rVV10. So any barriers are those of a metastable adatom, and the barrier to that structure, which wasn't calculated, may be lower.", "In r²SCAN+rVV10 a path between sites that is lower than the hop leads down into a rearranged structure, on the corrected potential. It wasn't counted as a hop, so the atom may well sink or react before it hops, and no rates are given.", "In r²SCAN+rVV10 the lowest site, saddle of the hop in the easiest direction, other site 1 and rearranged structure have partly filled or nearly touching levels, so the energy and moment there may depend on the cell and the k-mesh, and no polaron was sought.", "For the saddle of the hop in the easiest direction, the program warned in HSE06+D3(BJ) of changed filling.", "For the lowest site and saddle of the hop in the easiest direction, the program warned in HSE06+D3(BJ) of excitonic instability.", "For the lowest site, the program warned in HSE06+D3(BJ) that the state's uneven filling of the k-points may be an artefact of exact exchange.", "In HSE06+D3(BJ) the lowest site and saddle of the hop in the easiest direction have partly filled or nearly touching levels, so the energy and moment there may depend on the cell and the k-mesh, and no polaron was sought.", "In HSE06+D3(BJ) the spin differs between a site and its saddle. The barrier assumes that it changes freely, and a crossing of the two states elsewhere on the path could lie higher.", "In r²SCAN+rVV10, rev-vdW-DF2 and PBEsol the spin differs between a site and its saddle. The barrier assumes that it changes freely, and a crossing of the two states elsewhere on the path could lie higher."]}, "run_times": ["r²SCAN+rVV10 relaxation of a clean slab (126 atoms): 224 s on 16 vCPUs (AMD EPYC).", "search for sites and paths on the learned potential PET-MAD-S v1.6.0 (127 atoms): 3,248 s on 16 vCPUs (AMD EPYC).", "r²SCAN+rVV10 single points that steer the search in the DFT code, 23 runs (127 atoms): 388 to 1,220 s each on 16 vCPUs (AMD EPYC, AMD EPYC 9755, Intel Xeon, Intel Xeon 6975P-C).", "search for sites and paths on the learned potential PET-MAD-S v1.6.0, corrected to the DFT points so far, 12 runs (127 atoms): 5,523 to 17,969 s each on 16 vCPUs (AMD EPYC, Intel Xeon).", "r²SCAN+rVV10 points that settle a minimum, and its search for lower states, in the DFT code, 6 runs (127 atoms): 1,392 to 5,364 s each on 16 vCPUs (AMD EPYC, Intel Xeon).", "r²SCAN+rVV10 points that settle a saddle, and its search for lower states, in the DFT code, 6 runs (127 atoms): 783 to 2,657 s each on 16 vCPUs (AMD EPYC, Intel Xeon).", "r²SCAN+rVV10 points that settle a saddle, and its search for lower states, in the DFT code, 12 runs (127 atoms): 75 to 350 s each on one H100.", "r²SCAN+rVV10 single points that steer the search in the DFT code (127 atoms): 19 s on one H100.", "r²SCAN+rVV10 points that settle a minimum, and its search for lower states, in the DFT code, 5 runs (127 atoms): 86 to 239 s each on one H100.", "r²SCAN+rVV10 single point of a clean slab, with the search for lower states, in the DFT code (126 atoms): 165 s on 16 vCPUs (AMD EPYC).", "r²SCAN+rVV10 states of a free atom in the DFT code (1 atoms): 43 s on 8 vCPUs (AMD EPYC).", "r²SCAN+rVV10 single point of a clean slab, for its band edges, in the DFT code (126 atoms): 7 s on one H200.", "r²SCAN+rVV10 single points for the adatom's vibrations in the DFT code, 2 runs (127 atoms): 35 to 41 s each on one H100.", "rev-vdW-DF2 relaxation of a clean slab, 2 runs (126 atoms): 96 to 122 s each on 16 vCPUs (AMD EPYC).", "rev-vdW-DF2 single point of a clean slab, with the search for lower states, in the DFT code (126 atoms): 96 s on 16 vCPUs (AMD EPYC).", "rev-vdW-DF2 states of a free atom in the DFT code (1 atoms): 27 s on 8 vCPUs (AMD EPYC).", "rev-vdW-DF2 points that settle a saddle, and its search for lower states, in the DFT code, 2 runs (127 atoms): 75 to 77 s each on one H100.", "rev-vdW-DF2 points that settle a minimum, and its search for lower states, in the DFT code, 2 runs (127 atoms): 130 to 135 s each on one H100.", "PBEsol relaxation of a clean slab, 2 runs (126 atoms): 41 to 105 s each on 16 vCPUs (AMD EPYC).", "PBEsol single point of a clean slab, with the search for lower states, in the DFT code (126 atoms): 71 s on 16 vCPUs (AMD EPYC).", "PBEsol states of a free atom in the DFT code (1 atoms): 14 s on 8 vCPUs (AMD EPYC).", "PBEsol points that settle a saddle, and its search for lower states, in the DFT code, 2 runs (127 atoms): 71 to 75 s each on one H100.", "PBEsol points that settle a minimum, and its search for lower states, in the DFT code, 2 runs (127 atoms): 104 to 117 s each on one H100.", "HSE06+D3(BJ) single point of a clean slab, with the search for lower states, in the DFT code (126 atoms): 57 s on one H200.", "HSE06+D3(BJ) states of a free atom in the DFT code (1 atoms): 36 s on 8 vCPUs (AMD EPYC).", "HSE06+D3(BJ) single point of a clean slab, for its band edges, in the DFT code (126 atoms): 9 s on one H200.", "HSE06+D3(BJ) single points, with the search for lower states, in the DFT code (127 atoms): 434 s on one H100."]}